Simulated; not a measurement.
{"formula": "Hf0.625Mo0.375O2", "space_group": "P2_1/c", "property": "random alloy", "of": {"alloy": "Hf1-xMoxO2", "x": 0.375}, "method": {"name": "r²SCAN on a special quasirandom cell of 48 atoms, at 0 K and without the entropy of mixing; the gap is HSE06's without spin–orbit coupling, from that cell's highest filled level to its lowest empty one", "program": "The DFT code, and icet 4.0 for the arrangement", "known_error": "In our one test on a magnet of a 4d or 5d metal HSE06's gap was about 2 eV wider than the measured one, and in 44 magnetic insulators of 3d metals it missed by 0.7 eV on average."}, "notes": ["The gap is that of one small arrangement, whose outermost levels may lie on a few atoms, so it can differ in a larger cell.", "Without a U, r²SCAN's gap in a compound with moments on an open d shell can be several times too narrow, or missing.", "r²SCAN can choose the wrong magnetic order for an end member, or give one to a crystal that really has none.", "The distances are means over each shared site's 7 nearest atoms.", "The formation energy is relative to hcp Hf, bcc Mo and O₂ molecules."], "structure": {"cell": {"a": 5.09, "b": 5.119, "c": 5.26, "beta": 100.73}, "sites": [[{"Hf": 0.625, "Mo": 0.375}, "4e", 0.2227, 0.0434, 0.2958], ["O", "4e", 0.0518, 0.7431, 0.5131], ["O", "4e", 0.4371, 0.1742, 0.6484]], "relaxed_in": "r²SCAN", "starting_structure": "one between the relaxed HfO2 and MoO2, both begun in the structure of HfO2, which is a measured one from the Crystallography Open Database"}, "values": {"band_gap_eV": 2.53, "mixing_energy_meV_per_atom": 16.6, "interaction_parameter_eV_per_shared_site": 0.212, "formation_energy_eV_per_atom": -3.086, "net_spin_moment_μB_per_atom": 0.0, "mean_sizes_of_spin_moments_in_atomic_spheres_μB": {"Mo": 1.03}, "density_g_per_cm3": 8.86, "volume_Å3_per_atom": 11.22, "volume_above_vegards_law_percent": 0.4, "mean_nearest_neighbour_distances_Å": {"Hf–O": 2.14, "Mo–O": 2.1}}, "ground_state": {"method": "r²SCAN", "program": "dft", "energy_above_hull_meV_per_atom": 82}, "notes_on_the_results": {"notes": ["Among measured and predicted phases the hull is of HfO2 (P2_1/c) and another form of MoO2 (P2_1/c), and lies 65 meV per atom below the end members in this structure, from which the mixing energy is taken.", "The cell's spins were started in the antiferromagnetic order that was found for MoO2. No other start was tried, so a lower state may exist, and a real alloy's spins may be disordered. The mixing energy is taken from each end member's own lowest state, which for HfO2 has no moments.", "The search for the arrangement kept half of the Mo atoms on the sites of each direction of spin, as a random alloy has them on average. The cell is partly ordered, since its pairs' correlations miss a random alloy's by up to 0.56, so its mixing energy may differ from a random alloy's.", "The structure is the supercell's average, in HfO2's symmetry, and the atoms lie up to 0.07 Å from its sites. A learned potential took the relaxation's first steps, and DFT finished it."]}, "run_times": {"this_property": ["r²SCAN single point, 3 runs (12 atoms): from 9 s (48 k-points) to 20 s (280 k-points) on 4 vCPUs (Intel Xeon), summing to 43 s.", "r²SCAN single point (48 atoms, 80 k-points, spin-polarised): 7.2 min on 16 vCPUs (Intel Xeon).", "r²SCAN relaxation (12 atoms, 72 k-points, 6 steps): 15 s on 4 vCPUs (Intel Xeon).", "r²SCAN relaxation (48 atoms, 36 k-points, spin-polarised, 6 steps): 3.2 min on 16 vCPUs (Intel Xeon).", "r²SCAN single point with band energies, 3 runs: from 8 s (12 atoms, 72 k-points, bands at 147 k-points) to 6.8 min (48 atoms, 80 k-points, bands at 30 k-points, spin-polarised) on 16 vCPUs (Intel Xeon), summing to 11 min.", "r²SCAN single point with band energies, 3 runs (12 atoms, 72 k-points): from 9 s (bands at 10 k-points) to 12 s (bands at 11 k-points) on 4 vCPUs (Intel Xeon), summing to 32 s.", "r²SCAN+SOC single point with band energies (12 atoms, 48 k-points, bands at 15 k-points): 9 s on 16 vCPUs (Intel Xeon).", "The learned potential PET-MAD, first guess at the structure, which DFT may not use (12 atoms): 16 s on 4 vCPUs (Intel Xeon).", "r²SCAN single point, 19 runs (12 atoms): from 8 s (90 k-points, light settings) to 41 s (126 k-points, spin-polarised, light settings) on 4 vCPUs (Intel Xeon), summing to 6.4 min.", "r²SCAN single point, 18 runs: from 7 s (12 atoms, 126 k-points, spin-polarised, light settings) to 21 s (12 atoms, 300 k-points, spin-polarised) on 16 vCPUs (Intel Xeon), summing to 3.4 min.", "r²SCAN relaxation, 7 runs (12 atoms): from 9 s (80 k-points, spin-polarised, 2 steps) to 32 s (160 k-points, spin-polarised, 8 steps) on 16 vCPUs (Intel Xeon), summing to 2.0 min.", "r²SCAN single point with band energies, 4 runs (12 atoms, 300 k-points, spin-polarised): from 14 s (bands at 15 k-points) to 42 s (bands at 485 k-points) on 16 vCPUs (Intel Xeon), summing to 93 s.", "The learned potential PET-OMat, relaxations of the shaken end members, with the choice of their supercell (48 atoms): 33 s on 4 vCPUs (Intel Xeon).", "icet and the learned potential PET-OMat, search for a special quasirandom structure, and its relaxation to start DFT from, 2 runs (48 atoms): 29 to 45 s each on 4 vCPUs.", "HSE06 single point with band energies (48 atoms, 18 k-points, bands at 3 k-points, spin-polarised): 3.1 min on 32 vCPUs (Intel Xeon).", "Together these used 9.9 vCPU-hours.", "Of these, the runs added for a random alloy's supercell (methods run: r²SCAN, a learned potential, HSE06) used 9.9 vCPU-hours.", "A calculation may also rest on runs that weren't added for it.", "Its runs, timed or not, include those on its pure end members."]}}